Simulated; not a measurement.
{"material": "amorphous Si₃N₄", "defect": "Ti in place of Si", "method": "These results are calculated by density functional theory, in the hybrid HSE06 unless a key names another functional. The film is modelled by 6 periodic cells, with no surface, which were chosen from 32 for a low energy, a wide gap and few dangling bonds. First learned NEP potentials quenched them from the melt at about 20 K/ps and a chosen density, with springs against gas molecules, and the learned PET-MAD-S 1.6 annealed those. r²SCAN then aged each by keeping whichever of over 100 local disturbances lowered it, and r²SCAN+rVV10 relaxed it to zero stress. Plain r²SCAN then relaxed its atoms once more. Each site is a random Si atom of a cell. The film only relaxes about the defect, and isn't melted or annealed with it, so an impurity that was there during growth may be bonded otherwise. Our plane-wave PAW DFT code relaxed each charge at fixed volume and spin, first in r²SCAN (500 eV) from distorted starts and from the neighbouring charges' structures, and then in HSE06 (450 eV) from the best of those, at Γ. Spin–orbit coupling and zero-point motion are left out. Charged cells have Kumagai and Oba's correction, and vertical levels that of Gake et al., both in our own code, with the film's dielectric constants from perturbation theory in r²SCAN, at Γ in one to three of its cells.", "known_error": "In our tests, mostly on vacancies, H and main-group guests in oxides and nitrides, a site's thermodynamic level in HSE06 moved by 0.05 eV in VASP at the same structures (root mean square), by 0.2 in a cell four times as large, and by 0.2 with 60% more starts, which moved a mean of six sites by 0.1. Most hardly moved, and a few by 1 eV or more. Those starts moved HSE06's vertical levels by 0.4 eV, and formation energies in both HSE06 and r²SCAN by 0.2, apart from two sites in Si₃N₄. Where we compared them, HSE06's gaps of such cells lay from about 1.5 eV under measured ones (SiO₂ and AlN) to about 1 over (Nb₂O₅), so whether a level near an edge is in a real film's gap isn't settled.", "check_against_measurements": "We found no measured level of an identified defect in an amorphous nitride. In HSE06, eleven vertical levels in amorphous oxides were 0.9 eV from measured absorption, photoemission and detrapping energies (root mean square), which misses our bar of 0.6, though an absorption also has the attraction that these leave out. The error in a change was 1.2 eV, against 2.1 for predicting none. HSE06's thermodynamic levels in two silicate glasses failed against redox potentials in melts: under 80% of pairs were in order, and changes were worse than predicting none. A melt compensates each charge and these cells don't, and the errors follow the defect's charge, by about 1 eV for each unit.", "definitions": "A level is the Fermi level at which two relaxed charges are equal in energy, whatever barrier lies between them. A vertical level keeps the atoms of its first charge, and has no attraction between electron and hole. Each method's edges are its own highest filled and lowest empty levels of the same cell with nothing added. They can be tail states, and they and the film's own traps can lie on the miscoordinated atoms that a fast quench leaves. U is the level at which a charge gains an electron less that at which it loses one. It is given only at sites where every carrier is on or beside the defect, and the spin on the Ti changes in both steps with no bond between anions made or broken, so its mean needn't be the difference of the mean levels. A carrier counts as spread if under about half of it lies in a sphere of 15 atoms' volume. So small a cell can't hold a shallow, hydrogen-like state. A state with no unpaired electron is spin-restricted. Each method has its own state of each charge, which is the lowest that it found, except that one with a spread carrier has to be 0.7 eV lower to count, and one with a carrier trapped elsewhere 0.5 eV. Charges that weren't tried can be lower, as the film itself can trap further carriers. A bond is any contact within 0.45 Å of the covalent radii's sum that no third atom bridges at over 80°. Formation energies have the Fermi level at the method's own valence edge, and exchange atoms with ω-Ti and Si. They leave out what the glass itself gained, where undoing the defect shows a gain. If the Ti held all the change, its formal valence would be the charge plus 4. An atom's spin or share is that in its Voronoi cell.", "charges_tried": ["+1", "0", "−1", "−2"], "site": "3 of 6", "place_angstrom": [8.03, 1.26, 10.16], "bonds_of_the_Si_that_was_there_in_r2scan": "N at 1.65, N at 1.78, N at 1.79, N at 1.87 Å", "the_host_cells_atoms_by_number_of_bonds_in_r2scan": {"N": {"2": 2, "3": 58, "4": 4}, "Si": {"4": 46, "5": 2}}, "structure_before_relaxing_made_from_the_r2scan_host": {"lattice_angstrom": [[10.363, -0.041, -0.136], [-0.044, 10.863, -0.003], [-0.137, -0.004, 10.615]], "positions_angstrom": {"N1": [3.04, 2.51, 8.43], "N2": [-0.09, 9.05, 1.24], "N3": [1.96, 9.87, 6.26], "N4": [-0.07, 11.38, 4.75], "N5": [0.28, 3.41, 8.57], "N6": [6.81, 1.57, 6.49], "N7": [0.49, 6.35, 8.91], "N8": [5.92, 7.85, 3.99], "N9": [4.31, 0.57, 6.84], "N10": [3.05, 3.86, 4.14], "N11": [4.93, 1.54, 4.39], "N12": [10.06, 4.34, 0.41], "N13": [9.51, 6.53, 1.94], "N14": [2.11, 1.58, 4.83], "N15": [7.26, 5.48, 0.38], "N16": [8.99, 7.84, 4.51], "N17": [4.69, 0.67, 9.92], "N18": [4.78, 9.0, 10.05], "N19": [0.64, 0.8, 7.42], "N20": [9.69, 5.72, 6.24], "N21": [2.15, 7.24, 5.91], "N22": [6.83, 2.34, 9.8], "N23": [4.6, 6.34, 0.4], "N24": [0.63, 3.12, 2.92], "N25": [9.13, 1.8, 0.97], "N26": [2.05, 4.66, 6.71], "N27": [8.69, 7.51, 9.84], "N28": [7.23, 5.23, 6.66], "N29": [8.1, 3.93, 2.38], "N30": [4.66, 8.51, 6.81], "N31": [4.69, 3.41, 6.43], "N32": [3.4, 6.92, 8.5], "N33": [0.88, 5.75, 4.14], "N34": [4.54, 5.79, 5.53], "N35": [4.69, 3.61, 0.44], "N36": [1.81, 2.39, 0.62], "N37": [10.05, 8.76, 7.19], "N38": [7.55, 8.2, 1.79], "N39": [2.55, 10.18, 0.77], "N40": [6.65, 3.65, 4.76], "N41": [8.69, -0.62, 2.88], "N42": [6.31, 1.79, 1.8], "N43": [3.6, 1.41, 2.37], "N44": [8.1, 1.71, 3.92], "N45": [7.56, 7.81, 6.54], "N46": [8.73, 0.95, 8.56], "N47": [0.87, 8.62, 3.64], "N48": [9.04, 2.95, 6.47], "N49": [3.75, 7.38, 2.89], "N50": [0.96, 0.48, 2.42], "N51": [7.62, 5.99, 4.08], "N52": [3.59, 9.48, 4.52], "N53": [2.67, 10.45, 8.66], "N54": [5.63, 10.14, 2.57], "N55": [8.56, 5.0, 8.76], "N56": [6.17, 7.05, 8.76], "N57": [2.23, 7.42, 0.35], "N58": [7.39, 10.55, 0.2], "N59": [5.56, 5.2, 2.7], "N60": [2.22, 4.71, 9.71], "N61": [8.18, 10.38, 5.86], "N62": [0.71, 9.08, 9.41], "N63": [2.53, 4.99, 1.76], "N64": [6.62, 9.94, 8.14], "Si65": [9.86, 1.98, 7.73], "Si66": [3.51, 10.14, 10.1], "Si67": [7.54, 6.21, 9.46], "Si68": [3.42, 2.16, 3.93], "Si69": [7.61, 0.29, 7.33], "Si70": [-0.07, 7.1, 3.56], "Si71": [3.61, 1.02, 8.36], "Si72": [1.25, 0.56, 5.87], "Si73": [4.93, 6.43, 3.76], "Si74": [6.28, 8.32, 7.52], "Si75": [5.98, 10.22, 9.72], "Si76": [1.0, 5.84, 5.91], "Si77": [5.22, 0.94, 2.8], "Si78": [3.81, 9.92, 6.21], "Si79": [7.52, 7.58, 3.44], "Si80": [2.05, 8.69, 4.9], "Si81": [8.7, 0.21, 4.36], "Si82": [7.75, 2.52, 5.39], "Si83": [1.98, 3.71, 8.28], "Si84": [2.07, 6.41, 9.5], "Si85": [8.74, 4.54, 7.14], "Si86": [10.15, 4.77, 9.37], "Si87": [2.92, 3.82, 0.46], "Si88": [9.01, 7.86, 0.9], "Si89": [2.27, 0.89, 1.43], "Si90": [0.0, 9.91, 2.71], "Si91": [6.99, 4.6, 3.44], "Si92": [5.61, 5.08, 0.93], "Si93": [0.8, 1.6, 3.7], "Si94": [5.21, 1.77, 6.05], "Si95": [1.71, 4.5, 3.22], "Si96": [7.26, 9.9, 1.81], "Si97": [1.07, 9.98, 7.97], "Si98": [3.63, 7.11, 6.8], "Si99": [0.2, 2.86, 1.2], "Si100": [5.88, 4.57, 6.0], "Si101": [3.42, 4.32, 5.73], "Si102": [7.94, 2.22, 2.23], "Si103": [5.66, 2.2, 0.15], "Si104": [3.22, 6.58, 1.46], "Si105": [8.75, 5.05, 1.27], "Si106": [8.83, 8.81, 6.04], "Si107": [4.71, 7.31, 9.63], "Si108": [1.38, 8.93, 0.37], "Si109": [10.0, 7.84, 8.69], "Si110": [8.15, 6.4, 5.68], "Si111": [4.7, 8.87, 3.36], "Ti112": [8.03, 1.26, 10.16]}}, "gap_in_hse06_ev": 4.19, "gap_in_r2scan_ev": 3.3, "levels": [{"charges": "+1/0", "above_valence_edge_in_hse06_ev": 0.06, "below_conduction_edge_in_hse06_ev": 4.12, "above_valence_edge_in_r2scan_ev": -0.43, "notes_on_hse06": ["Here the spin changes on the atoms beside the Ti, and hardly on the Ti itself."]}, {"charges": "0/−1", "above_valence_edge_in_hse06_ev": 3.5, "below_conduction_edge_in_hse06_ev": 0.69, "above_valence_edge_in_r2scan_ev": 2.94}, {"charges": "−1/−2", "above_valence_edge_in_hse06_ev": 3.04, "below_conduction_edge_in_hse06_ev": 1.14, "above_valence_edge_in_r2scan_ev": 2.35, "notes_on_hse06": ["Here a carrier lies mainly on the film's atoms beyond the defect's first neighbours at charge −2, in a trap that the film has anyway or that the defect made."]}, {"charges": "0/−2", "above_valence_edge_in_hse06_ev": 3.27, "below_conduction_edge_in_hse06_ev": 0.92, "above_valence_edge_in_r2scan_ev": 2.65, "notes_on_hse06": ["Here a carrier lies mainly on the film's atoms beyond the defect's first neighbours at charge −2, in a trap that the film has anyway or that the defect made."]}], "vertical_levels": [{"from_charge": "+1", "to_charge": "0", "above_valence_edge_in_hse06_ev": 1.02, "below_conduction_edge_in_hse06_ev": 3.17}, {"from_charge": "0", "to_charge": "−1", "above_valence_edge_in_hse06_ev": 4.33, "below_conduction_edge_in_hse06_ev": -0.14, "notes_on_hse06": ["Here it lies within the conduction band."]}, {"from_charge": "−1", "to_charge": "0", "above_valence_edge_in_hse06_ev": 2.59, "below_conduction_edge_in_hse06_ev": 1.59}], "states_in_hse06": [{"charge": "+1", "unpaired_electrons": 1, "carriers": "on or beside the defect", "lowest_of_the_charges_tried_at_fermi_levels": "below 0.06 eV", "formation_energy_in_r2scan_ev": -0.79, "correction_included_in_hse06_ev": 0.31, "bonds_of_the_added_Ti": "N at 1.85, N at 1.90, N at 1.90, N at 1.95 Å", "atoms_with_most_spin": [{"atom": "N22", "spin": 0.77, "from_the_added_atom_angstrom": 1.8, "bonds": "Si at 1.71, Ti at 1.85 Å"}, {"atom": "N46", "spin": 0.14, "from_the_added_atom_angstrom": 1.9, "bonds": "Si at 1.75, Si at 1.75, Ti at 1.90 Å"}], "unpaired_electrons_tried_in_either_method": [1], "starts": {"HSE06": 3, "r²SCAN": 15}, "largest_force_ev_per_angstrom": 0.012, "relaxed_positions_of_atoms_that_moved_over_0.15_angstrom": {"N22": [6.92, 2.33, 9.95], "N25": [9.22, 1.84, 1.13], "N46": [8.68, 0.99, 8.38], "N58": [7.33, 10.39, 0.23], "Ti112": [8.24, 1.06, 10.22]}}, {"charge": "0", "unpaired_electrons": 0, "lowest_of_the_charges_tried_at_fermi_levels": "above 0.06 eV and below 3.27 eV", "formation_energy_in_r2scan_ev": -1.23, "bonds_of_the_added_Ti": "N at 1.75, N at 1.93, N at 1.95, N at 2.01 Å", "unpaired_electrons_tried_in_either_method": [0], "starts": {"HSE06": 1, "r²SCAN": 8}, "largest_force_ev_per_angstrom": 0.012, "relaxed_positions_of_atoms_that_moved_over_0.15_angstrom": {"N25": [9.2, 1.86, 1.12], "N46": [8.75, 0.93, 8.34], "N58": [7.31, 10.41, 0.22]}}, {"charge": "−1", "unpaired_electrons": 1, "carriers": "on or beside the defect", "formation_energy_in_r2scan_ev": 1.71, "correction_included_in_hse06_ev": 0.13, "bonds_of_the_added_Ti": "N at 1.80, N at 1.94, N at 2.09, N at 2.11 Å", "atoms_with_most_spin": [{"atom": "Ti112", "spin": 0.74}], "other_minima": [{"uncorrected_energy_over_this_in_hse06_ev": -0.35, "unpaired_electrons": 1, "carriers": "some trapped elsewhere in the film"}], "unpaired_electrons_tried_in_either_method": [1], "starts": {"HSE06": 2, "r²SCAN": 10}, "largest_force_ev_per_angstrom": 0.039, "relaxed_positions_of_atoms_that_moved_over_0.15_angstrom": {"N25": [9.21, 1.81, 1.19], "N46": [8.75, 0.92, 8.26], "N58": [7.33, 10.4, 0.27]}}, {"charge": "−2", "unpaired_electrons": 0, "carriers": "some trapped elsewhere in the film", "lowest_of_the_charges_tried_at_fermi_levels": "above 3.27 eV", "formation_energy_in_r2scan_ev": 4.07, "correction_included_in_hse06_ev": 0.69, "bonds_of_the_added_Ti": "N at 1.74, N at 1.93, N at 1.95, N at 2.00 Å", "shortest_new_or_shortened_unbridged_contacts_between_the_films_cations": ["Si98–Si101 at 2.48 Å"], "trapped_pairs": [{"what": "a pair of electrons", "mainly_on": [{"atom": "Si98", "share": 0.29, "from_the_added_atom_angstrom": 7.6, "bonds": "N at 1.75, N at 1.83, N at 1.86, Si at 2.48 Å"}, {"atom": "N34", "share": 0.16, "from_the_added_atom_angstrom": 7.5, "bonds": "Si at 1.66, Si at 1.69, Si at 1.84 Å"}, {"atom": "Si101", "share": 0.12, "from_the_added_atom_angstrom": 7.2, "bonds": "N at 1.77, N at 1.81, N at 1.84, N at 1.84, Si at 2.48 Å"}, {"atom": "N26", "share": 0.1, "from_the_added_atom_angstrom": 6.4, "bonds": "Si at 1.74, Si at 1.77, Si at 1.81 Å"}]}], "other_minima": [{"uncorrected_energy_over_this_in_hse06_ev": 0.4, "unpaired_electrons": 2}, {"uncorrected_energy_over_this_in_hse06_ev": 1.06, "unpaired_electrons": 0, "carriers": "on or beside the defect"}, {"uncorrected_energy_over_this_in_hse06_ev": 1.74, "unpaired_electrons": 2}], "unpaired_electrons_tried_in_either_method": [0, 2], "starts": {"HSE06": 4, "r²SCAN": 17}, "largest_force_ev_per_angstrom": 0.015, "relaxed_positions_of_atoms_that_moved_over_0.15_angstrom": {"N10": [3.03, 3.94, 4.29], "N25": [9.22, 1.85, 1.12], "N26": [1.9, 4.56, 6.69], "N32": [3.22, 7.17, 8.7], "N34": [4.87, 5.64, 5.1], "N46": [8.74, 0.91, 8.33], "N57": [2.13, 7.4, 0.5], "N59": [5.66, 5.22, 2.55], "Si73": [5.07, 6.42, 3.65], "Si98": [3.53, 6.89, 7.0], "Si100": [5.93, 4.55, 5.85], "Si101": [3.53, 4.67, 5.9]}}]}